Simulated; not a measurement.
{"formula": "Na4MnO4", "space_group": "P-1", "property": "relaxed structure and formation energy", "method": {"name": "r²SCAN+U (U = 1.7 eV on Mn)", "program": "dft", "known_error": "On oxides and halides with a U in our tests, it missed measured formation enthalpies by 0.03 eV per atom and volumes by 1% on average. Its competing phases and elements may have used any of our builds. Put on one zero, their energies agreed within 0.13 meV per atom in nine of ten, but about one magnetic run in fifty ended in another state."}, "notes": ["A learned potential took the relaxation's first steps, and DFT finished it. No distortion of lower symmetry was looked for, except any that an order of spins or orbitals brings, so the crystal may be unstable against one.", "The hull is built from a list of measured and predicted phases of these elements, in the same method. Most of those were relaxed by a learned potential and then loosely by DFT, which in a few left the potential's cell as it was.", "The energies of the metals with a U, and of O₂, F₂ and Cl₂, each have a shift that is fitted to measured formation enthalpies.", "A label such as Na1 counts that element's sites, in the structure's order.", "The formation energy is relative to bcc Na, Mn's fitted energy and O₂'s fitted energy.", "The relaxed crystal is itself among the listed phases, one from the Materials Project.", "In our tests on oxides, the gap in r²SCAN with a U missed measured ones by 0.5 eV on average, and was about as often too wide as too narrow.", "r²SCAN+U can choose the wrong magnetic order, or give one to a crystal that really has none."], "caution": "Some of these results are doubtful; see the notes after them.", "values": {"formation_energy_eV_per_atom": -1.734, "energy_above_hull_meV_per_atom": 27, "band_gap_eV": 1.02, "gap_is_direct": false, "least_direct_gap_eV": 1.15, "density_g_per_cm3": 2.93, "volume_Å3_per_atom": 13.28, "magnetic_order": "ferromagnetic", "kind_of_order_is_decided_in_this_method": false, "net_moment_μB_per_formula_unit": 3.0, "dimensions_of_bonding": 3, "is_polar": false, "nearest_neighbours_Å": {"Mn–O": 1.77, "Na–O": 2.28}, "neighbours": {"Na1": "5 O at 2.28 to 2.40 Å [NaO₅ square pyramid]", "Na2": "4 O (2 at 2.29, 1 at 2.31 and 1 at 2.35 Å) [NaO₄, with angles of 89 to 128°]", "Na3": "5 O at 2.35 to 2.59 Å [distorted NaO₅ trigonal bipyramid]", "Na4": "6 O (5 at 2.33 to 2.50 and 1 at 2.93 Å) and 1 Na at 2.92 Å", "Mn": "4 O (1 at 1.77, 2 at 1.79 and 1 at 1.80 Å) [MnO₄ tetrahedron, angles 99 to 122°]", "O1, O3 and O4": "1 Mn at 1.77 to 1.79 Å and 5 Na at 2.28 to 2.50 Å", "O2": "1 Mn at 1.80 Å and 5 Na (4 at 2.29 to 2.59 and 1 at 2.93 Å)"}, "shortest_distances_of_other_pairs_Å": {"Na–Mn": 2.95}, "lowest_mixture_of_other_formulas": [{"formula": "Na2MnO3", "space_group": "C2/m", "share_of_atoms": 0.667, "formation_energy_eV_per_atom": -1.938, "structure_is_from": "the Materials Project"}, {"formula": "Na2O", "space_group": "Fm-3m", "share_of_atoms": 0.333, "formation_energy_eV_per_atom": -1.406, "structure_is_from": "the Materials Project"}], "energy_above_that_mixture_meV_per_atom": 27}, "structure": {"cell": {"a": 5.562, "b": 5.796, "c": 8.515, "alpha": 88.03, "beta": 70.96, "gamma": 67.78}, "sites": [["Na", "2i", 0.0501, 0.2251, 0.4342], ["Na", "2i", 0.2129, 0.2511, 0.024], ["Na", "2i", 0.2506, 0.734, 0.1722], ["Na", "2i", 0.4316, 0.2674, 0.6137], ["Mn", "2i", 0.3951, 0.7833, 0.7544], ["O", "2i", 0.1931, 0.9912, 0.6435], ["O", "2i", 0.2545, 0.6089, 0.9114], ["O", "2i", 0.3247, 0.4708, 0.3819], ["O", "2i", 0.4485, 0.0207, 0.1989]], "relaxed_in": "r²SCAN+U (U = 1.7 eV on Mn)", "before_relaxation": {"source": "a calculated one from the Materials Project", "space_group": "P-1", "cell": {"a": 5.549, "b": 5.778, "c": 8.466, "alpha": 88.19, "beta": 71.06, "gamma": 67.87}, "sites": [["Na", "2i", 0.0501, 0.2248, 0.434], ["Na", "2i", 0.2118, 0.2508, 0.0243], ["Na", "2i", 0.2511, 0.7338, 0.1718], ["Na", "2i", 0.4293, 0.269, 0.6156], ["Mn", "2i", 0.396, 0.7828, 0.7539], ["O", "2i", 0.1926, 0.9917, 0.6439], ["O", "2i", 0.2553, 0.6068, 0.9101], ["O", "2i", 0.323, 0.471, 0.383], ["O", "2i", 0.4471, 0.0209, 0.1987]]}}, "notes_on_the_results": {"notes": ["The lowest orders that were compared lie within 1 meV per magnetic atom of each other, so in this method the crystal would order only below about 10 K, if at all, unless other pairs of spins couple more strongly.", "Through its 4 to 6 O, each Na shares a face with 0 to 1 Na, edges with 4 to 7 Na and 0 to 3 Mn, and corners with 6 to 9 Na (Na–O–Na 84 to 169°) and 0 to 4 Mn. Through its 4 O, Mn shares edges with 5 Na, and corners with 10 Na.", "Learned potentials relaxed some other structures of this formula and put them higher, and DFT didn't calculate them. The nearest is in space group Pc, and is estimated to lie about 65 meV per atom higher.", "The magnetic order is undecided, since the lowest states are too close to rank with confidence.", "The gap depends on the order: in r²SCAN+U and on the same k-points, another state, with opposed spins and no net moment, has a gap that is 0.20 eV wider.", "Occupations of the d shells' natural orbitals, out of 1 for each spin, with U = 1.7 eV on Mn: Mn, majority 0.99 × 3, 0.48 × 2 and minority 0.31, 0.30, 0.23, 0.18, 0.16.", "The electrons with a U may settle in several states, and this is the lowest that a search found in this cell.", "The band gap is indirect, from Γ to the zone-boundary point k = (0.5, 0, 0). Both edges of the gap belong to the majority spin. The least direct gap within one spin lies at the zone-boundary point k = (0.5, 0, 0). Here k is in the reciprocal axes of the conventional cell."]}, "run_times": {"relaxation_and_ground_state": ["The learned potential PET-OMat, first guess at the structure, which DFT may not use (18 atoms): 10 s on 4 vCPUs (AMD EPYC).", "r²SCAN+U single point (18 atoms, 48 k-points, spin-polarised): 22 s on 4 vCPUs (Intel Xeon 6975P-C).", "r²SCAN+U search for the lowest filling of the orbitals, 2 runs (18 atoms, 12 k-points, spin-polarised, light settings): 21 to 22 s each on 4 vCPUs (Intel Xeon).", "r²SCAN+U single point, 24 runs (spin-polarised): from 6 s (18 atoms, 36 k-points, light settings) to 2.6 min (72 atoms, 48 k-points) on 16 vCPUs, summing to 11 min.", "r²SCAN+U single point, 4 runs (18 atoms, light settings): from 16 s to 21 s (both of those: 24 k-points, spin-polarised) on 4 vCPUs (Intel Xeon), summing to 73 s.", "r²SCAN+U relaxation (18 atoms, 75 k-points, spin-polarised, 7 steps): 46 s on 16 vCPUs (Intel Xeon).", "r²SCAN+U single point with band energies, 3 runs (18 atoms, 192 k-points, spin-polarised): from 53 s (bands at 30 k-points) to 62 s (bands at 144 k-points) on 16 vCPUs (Intel Xeon), summing to 2.8 min.", "Together these used 4.0 vCPU-hours."]}}